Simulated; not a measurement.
{"formula": "La2CoO5", "space_group": "Pnma", "property": "orbital make-up of the electronic states", "method": {"name": "r²SCAN+U (U = 2.3 eV on Co), with Löwdin's projections of the states", "program": "our DFT code", "known_error": "In our tests on eleven compounds of Cr to Ni, VASP's U, which acts on other orbitals than our DFT code's, gave the d states 1 to 9 points more of the valence edge, in one made the lowest empty state another band's, and moved the d states' centre up by up to 0.4 eV and the anion's p down by up to 0.6 in the five where those were compared, while another choice of orbitals often changes a share by 10 to 60% of itself."}, "notes": ["Our DFT code projects the states on free atoms' orbitals, made orthogonal by Löwdin's method, and our own script averages over energy, so counts and shares are approximate.", "A shell's centre is the mean energy of the middle 80% of its filled states, over all its element's atoms, and its marks are the means around their 10% and 90% points. Its count includes its share of the bonds, so a formally empty shell has one too.", "What a shell has below the lowest energy that is counted, as in the 2s bands of N, O and F, is left out, so its count can be short.", "Energies are from the Fermi level, and states are counted down to −12 eV. A shell may have gaps between its marks, so its centre is a mean and needn't be a level. Weight in a distant band can pull a mark far out, and the centre too.", "The U lowers the filled states of the shell that it acts on and raises the empty ones, so these figures depend on its size.", "Densities of states are of both spins, and are converged to about 5%, except beside narrow peaks and in dips. Those at the Fermi level are averaged over about 0.1 eV, so beside a steep edge they take in its tail.", "The rest of the states lies in shells that aren't named, such as most elements' outer s, or in no orbital, as between the atoms. Most metals' empty p shells aren't projected on, so their neighbours' counts and shares take in part of that weight.", "The d shell of La is wide enough to take in part of the neighbours' states, so its weight in the filled states and at the Fermi level can be too high.", "The f shell of La is empty in the free atom, so its count is mixed in from other states, and its weight in the filled states and at the Fermi level depends much on the projection.", "The remaining notes are on the crystal's structure and ground state.", "r²SCAN+U can choose the wrong magnetic order, or give one to a crystal that really has none."], "caution": "The crystal's structure or ground state is in some doubt; see the notes after the results.", "structure": {"cell": {"a": 10.848, "b": 4.001, "c": 11.092}, "sites": [["La", "4c", 0.0726, 0.25, 0.2135], ["La", "4c", 0.1376, 0.25, 0.5653], ["Co", "4c", 0.2121, 0.25, 0.8661], ["O", "4c", 0.0554, 0.25, 0.7972], ["O", "4c", 0.2118, 0.25, 0.0241], ["O", "4c", 0.2521, 0.25, 0.3676], ["O", "4c", 0.2975, 0.25, 0.7269], ["O", "4c", 0.4814, 0.25, 0.0949]], "relaxed_in": "r²SCAN+U (U = 2.3 eV on Co)", "starting_structure": "a guess, made by putting other elements into a known structure and scaling its cell"}, "values": {"filled_shells": {"La 5d": {"electrons_per_atom": 1.1, "centre_eV": -2.32, "lower_mark_eV": -4.1, "upper_mark_eV": -0.9}, "La 4f": {"electrons_per_atom": 0.2, "centre_eV": -1.3, "lower_mark_eV": -3.1, "upper_mark_eV": -0.4}, "Co 3d": {"electrons_per_atom": 6.8, "centre_eV": -4.48, "lower_mark_eV": -6.3, "upper_mark_eV": -1.1}, "O 2p": {"electrons_per_atom": 4.8, "centre_eV": -1.92, "lower_mark_eV": -4.2, "upper_mark_eV": -0.5}}, "states_at_the_fermi_level_per_eV_per_atom": 0.22, "mean_states_per_eV_per_atom_in_ranges_from_the_fermi_level": {"−1.5 to 0 eV": 1.07, "−0.3 to 0 eV": 0.62, "0 to 0.3 eV": 0.088, "0 to 1.5 eV": 0.073}, "shares_at_the_fermi_level_percent": {"O 2p": 75, "Co 3d": 17, "La 5d": 2, "La 4f": 2, "the rest": 4}, "states_at_the_fermi_level_per_eV_per_atom_of_its_element": {"La 5d": 0.017, "La 4f": 0.015, "Co 3d": 0.31, "O 2p": 0.27}}, "ground_state": {"method": "r²SCAN+U", "program": "our DFT code", "energy_above_hull_meV_per_atom": 94, "magnetic_order": "antiferromagnetic", "kind_of_order_is_decided_in_this_method": false}, "notes_on_the_results": {"notes": ["Within 1.5 eV of the Fermi level the density of states, per eV and atom and averaged over about 0.1 eV, is highest (1.44) at −0.80 eV. It stays above half of that from −2.12 to −0.18 eV, which reaches beyond those 1.5 eV. Within 1.5 eV of the Fermi level it is lowest (0.050) at +0.75 eV.", "The remaining notes are on the crystal's structure and ground state.", "The magnetic order is undecided, since the lowest states are too close to rank with confidence.", "The electrons with a U may settle in several states, and this is the lowest that a search found in this cell.", "The crystal comes out as a metal with its U, which suits insulators: a U favours moments, and an order of charges or orbitals that would open a gap can be missed."]}, "run_times": {"this_property": ["Our DFT code, r²SCAN+U single point with density of states (32 atoms, 144 k-points, 576-point k-mesh for the density of states, spin-polarised): 9.8 min on 16 vCPUs (AMD EPYC)."]}}